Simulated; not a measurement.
{"material": "ZrO2 with Si on 3.12% of the cation sites and Sn on 3.12% of the cation sites, stress-free", "series": ["Fluorite oxides with 1 Si on cation sites and 1 Sn on cation sites, in a cell of 32 formula units, stress-free: the host changes", "ZrO2 with 1 Si on cation sites and 1 X on cation sites, in a cell of 32 formula units, stress-free: the element X changes", "ZrO2 with n Si on cation sites and n Sn on cation sites, in a cell of 32 formula units, stress-free: the number n changes"], "method": "Plane-wave PAW DFT in our DFT code, with static nuclei, in a neutral periodic cell of 32 formula units, Zr30SiSnO64. Structures were searched with the learned potential PET-MAD, which also proposed the steps, and relaxed on r²SCAN+rVV10's forces at the k-point (¼, ¼, ¼). Values in r²SCAN, PBEsol and LDA are each relaxed again in that functional, on its own lattice, and HSE06's are single points on the r²SCAN+rVV10 structures. Energies, gaps and charges are taken on four k-points that include Γ, after a search for lower electronic states, which also tries spin in the main method, and in the others if the gap is narrow. A gap is between the last filled and the first empty level there, a defect's included. The smooth cutoff is centred at 570 eV, or 510 eV in HSE06. The cell's edges are free and its angles held. The polar phase's long axis is a, its polar and spacer layers alternate along b, and its polar axis is c. Space groups are those of the pure oxides. The starting state was tested for a plateau by relaxing its atoms further, towards 0.001 eV/Å, and then its cell if they moved, and any fall of over 0.5 meV per formula unit was kept. The reversed states and any minimum on a route weren't tested so. The cations are in one fixed quasi-random arrangement. Coordinations are Hoppe's effective ones, with their weighted bond lengths. The dopants' and vacancies' sites aren't searched again in the reversed state, so it can differ in energy. Uniform reversal is a climbing elastic band on which the rows of anions along c are held in step, as is the ions' net shift along a and b. The atoms are otherwise free. A barrier is its top over the starting state. That top wasn't tested for a second unstable direction, so a lower way may lie beside it. The polarisation is half the charge that a reversal moves along c, by Berry phases. Those phases, and the images' and the reversed state's energies, are at (¼, ¼, ¼). The steepest slope is the field along c at which the band's own path would run downhill throughout. Nothing is relaxed in a field, so it only estimates the intrinsic coercive field. Real films switch by nuclei and moving walls, at lower fields. The free path holds no atoms, and its barrier depends on the cell's size. It was searched with PET-MAD, on which its way between the saddles rests. The other methods have only the saddle that is highest in the main one.", "known_errors": ["The checks against measurements give mean differences, for r²SCAN+rVV10 unless another method is named. Our marks were set beforehand. A value's is in brackets, and changes between compositions or stresses have to be within 50% of their size, with 80% going the right way.", "The polarisation by the tetragonal route, against spontaneous ones inferred from Y-doped HfO2 films: 12% off on 3 values (mark 20%). This met our marks.", "That polarisation, against √3 times the remanent one of (111) HfO2 films with Ce, Y or Zr: 2.1 times as large on 5 values (mark 20%); the changes are 46% off; 2 of 2 go the right way. This missed our marks. A remanent value counts only the part of a film that is polar and switches.", "The steepest slope of a uniform reversal's energy against its polarisation, on the route where it's least, against the coercive fields along c of (111) HfO2 films with Ce, Y or Zr: 7.7 times as large on 5 values (mark 50%). This missed our marks. Films switch by nuclei and moving walls.", "Barriers have no measured values. Other dopants weren't checked, nor the effects of vacancies or strain.", "VASP's r²SCAN+rVV10 differs by 4% on 22 barriers (of 74 meV per formula unit on average).", "In undoped crystals, on 24 barriers (of 106 meV per formula unit on average), the differences from the RPA are 5% for r²SCAN+rVV10, 7% for r²SCAN, 5% for PBEsol, 9% for LDA and 12% for HSE06.", "The free path is searched twice, the second time harder, and the lower sound one is kept. ", "Our DFT code warns that the Berry phases' mesh is coarse, but 2×2×4 k-points changed 15 polarisations by 0.3% at most.", "Another quasi-random arrangement of the dopants changed 48 uniform barriers by 11% on average, and 37 meV per formula unit at most."], "doubts": ["Some of these results are doubtful; see the notes after them."], "starting_state": {"r²SCAN+rVV10": {"a_b_c_A": [5.293, 5.048, 5.071], "volume_per_cation_site_A3": 33.87, "by_element": {"Si": {"coordination": 4.9, "bond_A": 1.783, "bader_charge_e": 3.29}, "Zr": {"coordination": 6.5, "bond_A": 2.137, "bader_charge_e": 2.69}, "Sn": {"coordination": 6.1, "bond_A": 2.084, "bader_charge_e": 2.6}, "O": {"coordination": 3.2, "bond_A": 2.114, "bader_charge_e": -1.35}}, "mean_anion_shifts_from_fluorite_A": {"tetragonal_along_a": 0.382, "polar_along_c": 0.245, "antipolar_along_c": 0.261}}, "gap_eV": {"r²SCAN+rVV10": 4.27, "HSE06": 5.38}}, "uniform_reversal": {"by the tetragonal structure": {"motion": "The threefold oxygens go back through their fluorite sites, and the same layers end polar.", "barrier_meV_per_formula_unit": {"r²SCAN+rVV10": 8.0, "r²SCAN": 7.2, "PBEsol": 12.7, "LDA": 15.1, "HSE06": 8.2}, "polarisation_uC_per_cm2": {"r²SCAN+rVV10": 41.5, "r²SCAN": 38.8, "PBEsol": 43.7, "LDA": 46.1}, "steepest_slope_as_a_field_there_and_back_MV_per_cm": {"r²SCAN+rVV10": [8.0, 6.5], "r²SCAN": [7.5, 5.1], "PBEsol": [7.1, 6.4], "LDA": [9.9, 10.2]}, "reversed_state's_energy_meV_per_formula_unit": {"r²SCAN+rVV10": 5.1, "r²SCAN": 3.5, "PBEsol": 8.4, "LDA": 9.8}, "r²SCAN+rVV10": {"tetragonal_minimum": "yes", "note": "A structure on the way lies below both polar states, so they're only metastable against it.", "anions'_mean_travel_against_the_cations_A": 0.45, "effective_charge_of_an_anion_over_that_travel_e": -1.95, "images": {"charge_switched_uC_per_cm2": [0.0, 6.1, 12.5, 19.2, 26.7, 35.1, 45.8, 54.3, 61.3, 67.4, 72.6, 77.9, 83.0], "energy_meV_per_formula_unit": [0.0, 3.8, 7.3, 5.6, -1.2, -12.3, -18.9, -12.8, -1.4, 6.3, 8.4, 6.8, 5.1], "largest_force_left_eV_per_A": 0.04}}, "top": {"r²SCAN+rVV10": {"a_b_c_A": [5.265, 5.076, 5.082], "volume_per_cation_site_A3": 33.95, "by_element": {"Si": {"coordination": 4.0, "bond_A": 1.683, "bader_charge_e": 3.3}, "Zr": {"coordination": 6.3, "bond_A": 2.131, "bader_charge_e": 2.69}, "Sn": {"coordination": 5.7, "bond_A": 2.093, "bader_charge_e": 2.58}, "O": {"coordination": 3.0, "bond_A": 2.1, "bader_charge_e": -1.35}}, "mean_anion_shifts_from_fluorite_A": {"tetragonal_along_a": 0.342, "polar_along_c": -0.144, "antipolar_along_c": -0.124}}, "gap_eV": {"r²SCAN+rVV10": 4.24, "HSE06": 5.34}}}, "with the layers changing roles": {"motion": "The spacer layers turn polar as the polar ones turn into spacers. Halfway is the Pbcn structure, or the tetragonal one where the antipolar shift vanishes.", "barrier_meV_per_formula_unit": {"r²SCAN+rVV10": 10.6, "r²SCAN": 7.8, "PBEsol": 17.2, "LDA": 18.1, "HSE06": 8.4}, "polarisation_uC_per_cm2": {"r²SCAN+rVV10": 39.6, "r²SCAN": 37.5, "PBEsol": 42.3, "LDA": 44.3}, "steepest_slope_as_a_field_there_and_back_MV_per_cm": {"r²SCAN+rVV10": [6.0, 5.9], "r²SCAN": [4.3, 4.4], "PBEsol": [7.2, 5.5], "LDA": [7.3, 8.5]}, "reversed_state's_energy_meV_per_formula_unit": {"r²SCAN+rVV10": -3.2, "r²SCAN": -5.3, "PBEsol": 1.8, "LDA": 3.4}, "antipolar_shift_near_halfway_A": {"r²SCAN+rVV10": 0.03, "r²SCAN": 0.03, "PBEsol": 0.03, "LDA": 0.03}, "r²SCAN+rVV10": {"note": "A structure on the way lies below both polar states, so they're only metastable against it.", "anions'_mean_travel_against_the_cations_A": 0.428, "effective_charge_of_an_anion_over_that_travel_e": -1.95, "images": {"charge_switched_uC_per_cm2": [0.0, 3.5, 6.5, 10.5, 16.0, 18.2, 18.1, 29.7, 41.4, 53.2, 61.5, 71.1, 79.2], "energy_meV_per_formula_unit": [0.0, 1.3, 3.8, 8.8, 10.6, 10.6, 10.6, 1.5, -10.9, -11.3, -5.7, -2.3, -3.2], "largest_force_left_eV_per_A": 0.07}}, "top": {"r²SCAN+rVV10": {"a_b_c_A": [5.288, 5.072, 5.078], "volume_per_cation_site_A3": 34.05, "by_element": {"Si": {"coordination": 4.0, "bond_A": 1.699, "bader_charge_e": 3.29}, "Zr": {"coordination": 6.3, "bond_A": 2.129, "bader_charge_e": 2.69}, "Sn": {"coordination": 5.9, "bond_A": 2.077, "bader_charge_e": 2.6}, "O": {"coordination": 3.0, "bond_A": 2.1, "bader_charge_e": -1.35}}, "mean_anion_shifts_from_fluorite_A": {"tetragonal_along_a": 0.359, "polar_along_c": 0.156, "antipolar_along_c": 0.157}}, "gap_eV": {"r²SCAN+rVV10": 4.37, "HSE06": 5.47}}}, "across the cation planes": {"motion": "The threefold oxygens go on through a plane of cations, by the Pbcm structure. That moves charge the opposite way to the other two routes.", "barrier_meV_per_formula_unit": {"r²SCAN+rVV10": 145.1, "r²SCAN": 157.4, "PBEsol": 149.5, "LDA": 137.0, "HSE06": 177.3}, "polarisation_uC_per_cm2": {"r²SCAN+rVV10": 80.2, "r²SCAN": 81.6, "PBEsol": 78.3, "LDA": 78.3}, "steepest_slope_as_a_field_there_and_back_MV_per_cm": {"r²SCAN+rVV10": [16.3, 16.2], "r²SCAN": [16.6, 17.4], "PBEsol": [16.1, 17.0], "LDA": [16.3, 18.0]}, "reversed_state's_energy_meV_per_formula_unit": {"r²SCAN+rVV10": -3.2, "r²SCAN": -5.2, "PBEsol": 1.8, "LDA": 3.5}, "r²SCAN+rVV10": {"anions'_mean_travel_against_the_cations_A": 0.838, "effective_charge_of_an_anion_over_that_travel_e": -2.02, "images": {"charge_switched_uC_per_cm2": [0.0, 8.7, 21.0, 34.8, 50.9, 66.4, 79.9, 100.1, 118.2, 132.0, 142.9, 152.0, 160.4], "energy_meV_per_formula_unit": [0.0, 7.4, 38.8, 80.9, 117.8, 139.6, 145.1, 132.1, 79.1, 40.8, 17.0, 1.3, -3.2], "largest_force_left_eV_per_A": 0.04}}, "top": {"r²SCAN+rVV10": {"a_b_c_A": [5.295, 4.979, 5.019], "volume_per_cation_site_A3": 33.08, "by_element": {"Si": {"coordination": 3.9, "bond_A": 1.68, "bader_charge_e": 3.27}, "Zr": {"coordination": 6.2, "bond_A": 2.13, "bader_charge_e": 2.68}, "Sn": {"coordination": 5.9, "bond_A": 2.082, "bader_charge_e": 2.58}, "O": {"coordination": 2.9, "bond_A": 2.088, "bader_charge_e": -1.35}}, "mean_anion_shifts_from_fluorite_A": {"tetragonal_along_a": 0.371, "polar_along_c": 0.653, "antipolar_along_c": 0.651}}, "gap_eV": {"r²SCAN+rVV10": 4.18, "HSE06": 5.21}}}}, "easiest_uniform_route": {"r²SCAN+rVV10": "by the tetragonal structure", "LDA": "by the tetragonal structure", "HSE06": "by the tetragonal structure or with the layers changing roles (within 2 meV)"}, "lowest_free_path_found": {"search": "PET-MAD relaxed 14 paths, towards 3 reversed states. The one that was kept, by its r²SCAN+rVV10 top, began as the route with the layers changing roles, taken as a moving front. It has 1 high summit in PET-MAD, of which r²SCAN+rVV10 refined 1.", "barrier_meV_per_formula_unit": {"r²SCAN+rVV10": 2.5, "r²SCAN": 1.5, "PBEsol": 5.1, "LDA": 6.9, "HSE06": 1.2}, "PET-MAD": {"deepest_well_on_the_way_under_both_polar_states_meV_per_formula_unit": 11}, "r²SCAN+rVV10": {"barrier_eV_per_cell": 0.08, "barrier_over_the_lowest_uniform_one": 0.31, "rows_of_oxygen_at_the_top": {"under a fifth of the way": 15, "on their way": 1, "over four fifths of the way": 0}}, "top": {"r²SCAN+rVV10": {"a_b_c_A": [5.298, 5.055, 5.072], "volume_per_cation_site_A3": 33.96, "by_element": {"Si": {"coordination": 4.0, "bond_A": 1.717, "bader_charge_e": 3.29}, "Zr": {"coordination": 6.5, "bond_A": 2.135, "bader_charge_e": 2.69}, "Sn": {"coordination": 6.0, "bond_A": 2.082, "bader_charge_e": 2.6}, "O": {"coordination": 3.2, "bond_A": 2.107, "bader_charge_e": -1.35}}, "mean_anion_shifts_from_fluorite_A": {"tetragonal_along_a": 0.381, "polar_along_c": 0.23, "antipolar_along_c": 0.238}}, "gap_eV": {"r²SCAN+rVV10": 4.28, "HSE06": 5.38}}}, "changes": {"from": "ZrO2, stress-free", "the barrier to uniform reversal by the tetragonal structure, in meV per formula unit": {"r²SCAN+rVV10": -34.2, "r²SCAN": -33.6, "PBEsol": -28.8, "LDA": -23.9, "HSE06": -32.9, "methods_agree_on_the_sign": "yes"}, "the barrier to uniform reversal with the layers changing roles, in meV per formula unit": "Not compared, as the two cases' bands pass by different structures halfway.", "the barrier to uniform reversal across the cation planes, in meV per formula unit": {"r²SCAN+rVV10": 16.0, "r²SCAN": 15.0, "PBEsol": 14.7, "LDA": 6.3, "HSE06": 13.5, "methods_agree_on_the_sign": "yes"}, "the barrier on the lowest free path found, in meV per formula unit": {"r²SCAN+rVV10": -39.7, "r²SCAN": -39.3, "PBEsol": -36.5, "LDA": -31.4, "HSE06": -39.7, "methods_agree_on_the_sign": "yes", "note": "The two paths lead to different reversed states, by different routes, which the methods can rank differently. The two paths differ in kind, as only one has its rows in step at its top."}, "the polarisation that reverses by the tetragonal structure, in μC/cm²": {"r²SCAN+rVV10": -12.2, "r²SCAN": -12.9, "PBEsol": -10.8, "LDA": -10.3, "methods_agree_on_the_sign": "yes"}, "the polarisation that reverses across the cation planes, in μC/cm²": {"r²SCAN+rVV10": 13.7, "r²SCAN": 13.8, "PBEsol": 12.1, "LDA": 12.2, "methods_agree_on_the_sign": "yes"}}, "r²SCAN+rVV10_structure_at_the_top_by_the_tetragonal_structure": {"cell_A": [[10.529, 0.0, 0.0], [0.0, 10.151, 0.0], [0.0, 0.0, 10.163]], "fractional_positions": {"Si": "0.0010 0.9965 0.0191", "Zr": "0.9920 0.0068 0.5274; 0.0081 0.2413 0.2656; 0.0072 0.2394 0.7829; 0.9934 0.5006 0.0214; 0.9912 0.5029 0.5231; 0.9982 0.7549 0.2684; 0.0051 0.7526 0.7780; 0.2623 0.0078 0.2793; 0.2616 0.0004 0.7759; 0.2464 0.2489 0.0313; 0.2358 0.2473 0.5294; 0.2542 0.5045 0.7785; 0.2441 0.7499 0.0238; 0.2339 0.7462 0.5246; 0.4926 0.0042 0.0264; 0.4916 0.0055 0.5260; 0.5108 0.2491 0.2792; 0.5041 0.2494 0.7741; 0.4901 0.5084 0.0270; 0.4885 0.5066 0.5262; 0.5117 0.7447 0.2797; 0.5101 0.7449 0.7751; 0.7593 0.9966 0.2730; 0.7552 0.0093 0.7786; 0.7349 0.2477 0.0178; 0.7409 0.2446 0.5218; 0.7644 0.5008 0.2759; 0.7613 0.5090 0.7732; 0.7401 0.7439 0.0288; 0.7454 0.7486 0.5287", "Sn": "0.2555 0.5091 0.2779", "O": "0.1630 0.1387 0.1710; 0.1042 0.1209 0.4084; 0.1415 0.1179 0.6634; 0.0928 0.0975 0.9264; 0.0837 0.3585 0.1169; 0.1635 0.3633 0.3727; 0.0763 0.3543 0.6237; 0.1638 0.3474 0.8698; 0.1470 0.6273 0.1550; 0.0989 0.6234 0.4011; 0.1419 0.6171 0.6518; 0.1052 0.6140 0.9008; 0.0764 0.8801 0.1057; 0.1611 0.8606 0.3651; 0.0833 0.8593 0.6214; 0.1715 0.8460 0.8593; 0.4045 0.1403 0.1471; 0.3564 0.1400 0.4016; 0.3920 0.1358 0.6494; 0.3503 0.1335 0.8994; 0.3290 0.4053 0.1250; 0.4163 0.3980 0.3712; 0.3287 0.3955 0.6246; 0.4110 0.3915 0.8778; 0.3982 0.6475 0.1424; 0.3521 0.6381 0.3946; 0.3919 0.6393 0.6460; 0.3551 0.6351 0.8965; 0.3287 0.9035 0.1166; 0.4177 0.8956 0.3696; 0.3315 0.8967 0.6165; 0.4182 0.8922 0.8720; 0.6552 0.1129 0.1450; 0.6058 0.1150 0.3979; 0.6438 0.1153 0.6476; 0.5996 0.1187 0.8967; 0.5798 0.3556 0.1174; 0.6677 0.3555 0.3677; 0.5766 0.3535 0.6151; 0.6625 0.3629 0.8674; 0.6453 0.6108 0.1491; 0.6062 0.6146 0.4009; 0.6435 0.6179 0.6491; 0.6062 0.6174 0.8988; 0.5855 0.8601 0.1279; 0.6634 0.8603 0.3814; 0.5858 0.8606 0.6269; 0.6676 0.8627 0.8806; 0.9201 0.0916 0.1258; 0.8553 0.1388 0.3813; 0.8922 0.1381 0.6392; 0.8462 0.1548 0.8805; 0.8394 0.3693 0.1293; 0.9195 0.3933 0.3690; 0.8238 0.3995 0.6136; 0.9166 0.4013 0.8647; 0.8979 0.6163 0.1486; 0.8529 0.6376 0.3957; 0.8963 0.6350 0.6480; 0.8566 0.6461 0.8954; 0.8348 0.8510 0.1607; 0.9101 0.8890 0.3916; 0.8411 0.8841 0.6475; 0.9220 0.9104 0.9039"}}, "notes_on_the_results": {"doubts": ["In r²SCAN+rVV10 the band by the tetragonal structure passes through a structure 19 meV per formula unit below both polar states. The barrier that is given counts from the start, and the climb out of that structure is larger.", "In LDA the band with the layers changing roles turns sharply at its highest image, which thus wasn't climbing when the band ended. So that barrier is only that image's height, and may be no saddle's.", "In PET-MAD the free path passes through a structure 11 meV per formula unit below both polar states. The barrier that is given counts from the start, and the climb out of that structure is larger."]}, "run_times": ["tighter r²SCAN+rVV10 relaxations of the phases in our DFT code, 12 runs (96 atoms): 54 to 101 s each on 8 vCPUs (AMD EPYC 9755).", "one route's r²SCAN+rVV10 relaxations and elastic bands in our DFT code, with starts and steps from PET-MAD, 3 runs (96 atoms): 1,059 to 1,782 s each on 8 vCPUs (AMD EPYC 9755).", "a search for paths with PET-MAD, and its r²SCAN+rVV10 saddles in our DFT code, 2 runs (96 atoms): 903 to 1,287 s each on 16 vCPUs (AMD EPYC 9755, Intel Xeon 6975P-C).", "r²SCAN+rVV10 single points in our DFT code, with a search for lower electronic states and Bader charges (96 atoms): 1,631 s on 8 vCPUs (AMD EPYC 9755).", "the phases, bands and saddle relaxed again in r²SCAN, in our DFT code, with steps from PET-MAD (96 atoms): 2,679 s on 8 vCPUs (AMD EPYC 9755).", "tighter r²SCAN relaxations of the phases in our DFT code (96 atoms): 248 s on 8 vCPUs (AMD EPYC 9755).", "r²SCAN single points in our DFT code, with a search for lower electronic states (96 atoms): 778 s on 8 vCPUs (AMD EPYC 9755).", "the phases, bands and saddle relaxed again in PBEsol, in our DFT code, with steps from PET-MAD (96 atoms): 1,490 s on 8 vCPUs (AMD EPYC 9755).", "tighter PBEsol relaxations of the phases in our DFT code (96 atoms): 189 s on 8 vCPUs (AMD EPYC 9755).", "PBEsol single points in our DFT code, with a search for lower electronic states (96 atoms): 174 s on 8 vCPUs (AMD EPYC 9755).", "the phases, bands and saddle relaxed again in LDA, in our DFT code, with steps from PET-MAD (96 atoms): 1,440 s on 8 vCPUs (AMD EPYC 9755).", "tighter LDA relaxations of the phases in our DFT code (96 atoms): 129 s on 8 vCPUs (AMD EPYC 9755).", "LDA single points in our DFT code, with a search for lower electronic states (96 atoms): 217 s on 8 vCPUs (AMD EPYC 9755).", "HSE06 single points in our DFT code, with a search for lower electronic states (96 atoms): 54 s on one H100.", "r²SCAN+rVV10 single points in our DFT code, with a search for lower electronic states and Berry phases (96 atoms): 2,534 s on 8 vCPUs (AMD EPYC 9755).", "r²SCAN single points in our DFT code, with a search for lower electronic states and Berry phases (96 atoms): 2,289 s on 8 vCPUs (AMD EPYC 9755).", "PBEsol single points in our DFT code, with a search for lower electronic states and Berry phases (96 atoms): 583 s on 8 vCPUs (AMD EPYC 9755).", "LDA single points in our DFT code, with a search for lower electronic states and Berry phases (96 atoms): 602 s on 8 vCPUs (AMD EPYC 9755).", "r²SCAN+rVV10 single points in our DFT code, with a search for lower electronic states, 2 runs (96 atoms): 253 to 256 s each on 8 vCPUs (AMD EPYC 9755)."]}